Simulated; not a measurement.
{"formula": "C8H8CaO8", "space_group": "P-1", "property": "effective masses", "method": {"name": "r²SCAN+rVV10 without spin–orbit coupling or phonons, as the bare bands' conductivity masses, averaged over each edge's carriers at 300 K", "program": "The DFT code and BoltzTraP2 26.3.1", "known_error": "We have no test on bands as narrow as its holes', whose masses depend strongly on the functional, and whose real carriers often hop as small polarons, while in our tests the electrons' masses of 12 semiconductors were 8% off HSE06's."}, "notes": ["A carrier's mass is the harmonic mean over directions.", "The distance to the next band is the least at one k-point, among the states within 0.1 eV of the edge.", "A density-of-states mass gives the effective density of states at 300 K, and can lie under the conductivity mass where a band isn't parabolic.", "Values are capped at 50 mₑ. A heavier mass is only rough, and the interpolation's noise can make it far too light.", "Coordinates of k are in the reciprocal axes of the conventional cell.", "The remaining notes are on the crystal's structure and ground state.", "The gap in r²SCAN+rVV10 is typically 20 to 30% too narrow, by our tests."], "caution": "The crystal's structure or ground state is in some doubt; see the notes after the results.", "structure": {"cell": {"a": 5.98, "b": 7.472, "c": 10.867, "alpha": 106.15, "beta": 94.31, "gamma": 93.13}, "sites": [["Ca", "2i", 0.1425, 0.0713, 0.1711], ["H", "2i", 0.1523, 0.249, 0.7628], ["H", "2i", 0.143, 0.4688, 0.2106], ["H", "2i", 0.1647, 0.6555, 0.0779], ["H", "2i", 0.1781, 0.822, 0.5977], ["H", "2i", 0.2935, 0.1062, 0.8162], ["H", "2i", 0.2647, 0.8884, 0.3832], ["H", "2i", 0.3512, 0.2512, 0.5887], ["H", "2i", 0.4689, 0.0035, 0.3592], ["C", "2i", 0.1236, 0.5614, 0.6544], ["C", "2i", 0.314, 0.5886, 0.0446], ["C", "2i", 0.3162, 0.5285, 0.5742], ["C", "2i", 0.3549, 0.8194, 0.9204], ["C", "2i", 0.3772, 0.4386, 0.0875], ["C", "2i", 0.4007, 0.6686, 0.5222], ["C", "2i", 0.4169, 0.3604, 0.5504], ["C", "2i", 0.4338, 0.654, 0.9584], ["O", "2i", 0.0352, 0.7167, 0.6676], ["O", "2i", 0.0554, 0.4405, 0.7067], ["O", "2i", 0.1444, 0.1333, 0.7879], ["O", "2i", 0.1692, 0.8778, 0.9599], ["O", "2i", 0.2581, 0.3813, 0.1722], ["O", "2i", 0.307, 0.8357, 0.5438], ["O", "2i", 0.3261, 0.9366, 0.3174], ["O", "2i", 0.4685, 0.8962, 0.8539]], "relaxed_in": "r²SCAN+rVV10", "starting_structure": "a measured one from the Crystallography Open Database"}, "values": {"electron_mass_mₑ": 2.1, "electron_masses_by_direction_mₑ": {"at 12° from a": 1.4, "at 12° from b": 2.4, "at 17° from the normal to the ab plane": 3.3}, "electron_density_of_states_mass_mₑ": 1.9, "effective_density_of_conduction_states_at_300_K_per_cm3": 6.8e+19, "conduction_bottom_at": "zone-boundary point k = (0.5, 0, 0)", "distance_to_the_next_conduction_band_eV": 0.1, "hole_mass_mₑ": "over 50", "hole_masses_by_direction_mₑ": {"at 10° from a": 38, "at 6° from b": "over 50", "at 3° from the normal to the ab plane": "over 50"}, "hole_density_of_states_mass_mₑ": 21, "effective_density_of_valence_states_at_300_K_per_cm3": 2.4e+21, "valence_top_at": "Γ", "distance_to_the_next_valence_band_eV": 0.13}, "ground_state": {"method": "r²SCAN+rVV10", "program": "dft", "energy_above_hull_meV_per_atom": 122, "magnetic_order": "none"}, "notes_on_the_results": {"notes": ["Holes, whose edge lies at Γ: 37.9 mₑ at 10° from a, 170 at 6° from b and 680 at 3° from the normal to the ab plane, with a harmonic mean of 89. Their density-of-states mass, with all bands and valleys, is 20.8 mₑ. At the edge's own wavevector, the next band lies 0.20 eV lower. Among the states within 0.1 eV of the edge, that vertical distance falls to about 0.13 eV.", "The remaining notes are on the crystal's structure and ground state.", "Its volume ends 6% smaller than in the measured structure from which it began."]}, "run_times": {"this_property": ["r²SCAN+rVV10 single point with band energies, 5 runs (50 atoms, 24 k-points): from 8 s (bands at 1 k-point) to 55 s (bands at 294 k-points) on 16 vCPUs (AMD EPYC), summing to 2.7 min.", "BoltzTraP2, band interpolation and Boltzmann transport (50 atoms, 4 bands, 325 irreducible k-points): 2 s on 4 vCPUs (AMD EPYC).", "Together these used 44 vCPU-minutes."]}}